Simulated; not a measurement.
{"formula": "Mn5GaS8", "space_group": "F-43m", "property": "plasma frequency and Fermi velocity", "method": {"name": "r²SCAN", "program": "The DFT code and BoltzTraP2 26.3.1", "known_error": "In our tests on 28 metals, its plasma frequencies missed the measured ones by 13% in the median and were mostly too high, most of all in the magnets Fe and FeSn, at 1.7 and 2.6 times the measured."}, "notes": ["BoltzTraP2 interpolated the bands from 84 irreducible k-points. The sums over the Fermi surface are at 300 K, without spin–orbit coupling. The plasma frequency is Drude's, unscreened. All electrons are taken to have one mean free path λ, which isn't calculated. Correlations that make electrons heavier are left out.", "These are the figures of the magnetic order that is given, and can change much with that order.", "The remaining notes are on the crystal's structure and ground state.", "Without a U, r²SCAN can turn an insulating sulfide or selenide with moments into a metal, as r²SCAN did GaV₄S₈ in our tests, though most such metals had no gap in HSE06 either.", "r²SCAN can give a metal moments that are too large, or that the real one lacks, and can choose the wrong order.", "r²SCAN's large moments on Mn made several metals' volumes over 5% too large in our tests."], "caution": "The crystal's structure or ground state is in some doubt; see the notes after the results.", "values": {"plasma_frequency_eV": 1.82, "rms_fermi_velocity_1e5_m_per_s": 2.47, "resistivity_times_mean_free_path_1e-16_ohm_m2": 38.1, "spin_polarisation_of_current_percent": 99}, "structure": {"cell": {"a": 10.184}, "sites": [["Mn", "4a", 0, 0, 0], ["Mn", "16e", 0.628, 0.628, 0.628], ["Ga", "4c", 0.25, 0.25, 0.25], ["S", "16e", 0.3818, 0.3818, 0.3818], ["S", "16e", 0.8668, 0.8668, 0.8668]], "relaxed_in": "r²SCAN", "starting_structure": "a calculated one from the Alexandria database"}, "ground_state": {"method": "r²SCAN", "program": "dft", "energy_above_hull_meV_per_atom": 32, "magnetic_order": "ferrimagnetic"}, "notes_on_the_results": {"notes": ["The mean plasma frequency is 1.81 eV for the majority spin and 0.11 eV for the minority spin, which add in squares. In these sums the two spins have 0.39 and 0.00 states per eV and atom. With one relaxation time, the current's spin polarisation is 99%, in favour of the majority spin.", "The remaining notes are on the crystal's structure and ground state.", "The Mn ions lie on a symmetry axis and, by a rough count from the net moment, may have their d level partly filled, and no run started from a Jahn–Teller distortion that alternates from ion to ion. So r²SCAN could have missed a gap that needs such a distortion, or an order of the orbitals or charges."]}, "run_times": {"this_property": ["r²SCAN single point with band energies, 5 runs (14 atoms, 7×7×7 k-mesh, spin-polarised): from 14 s (bands at 20 k-points) to 88 s (bands at 320 k-points) on 16 vCPUs (AMD EPYC), summing to 3.3 min.", "BoltzTraP2, band interpolation and Boltzmann transport, 3 runs (14 atoms, 12 bands): from 5 s (20 irreducible k-points) to 5 s (84 irreducible k-points) on 4 vCPUs (AMD EPYC), summing to 15 s.", "Together these used 53 vCPU-minutes."]}}